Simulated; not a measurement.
{"series": "The Al adatom on ScAl (CsCl type)", "what_changes": "the face", "about": "These values are gathered from the members' own records, and the series may have further members that aren't given here. A pair of members is compared in the methods that have both. The methods disagree on it if two put it in opposite orders, each by more than any stated margin, and it's otherwise too close to tell if one is within that margin. Signs are counted likewise. A percentage is null where the mean size is within the margin. Agreement between methods doesn't show that they're right.", "quantities": [{"quantity": "its migration barrier in the easiest direction, in eV", "methods_and_checks": ["Plane-wave DFT, on the structures of each member's meta-GGA, which began from a learned potential's search. PBEsol and RPBE are single points. A migration barrier is the highest saddle of the lowest route found on which the defect advances without end, over the lowest form that has the same atoms, which needn't lie on that route. The faces are bare and relaxed, and are ideal cuts unless a note says otherwise. A plane's energy here is the mean of an ideal cut's two sides, so a single face of another plane can be lower. This method missed its lab check. The main method differed from 11 measured barriers of a metal's own adatom, on faces of Al, Cu, Ir, Rh and W, by 22% on average (9 too high), and gave no value for 1 more. Our limit for passing is 20%. Vacancies, formation energies and compounds' faces are unchecked."], "members": [{"member": "(100)", "note": "Its cell has 63 sites.", "r²SCAN": 0.23, "PBEsol": 0.25, "RPBE": 0.2}, {"member": "(111)"}]}]}